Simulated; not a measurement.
{"formula": "Y3HfRh4", "space_group": "P4/mmm", "property": "surface energy and work function", "of": {"face": "(1 0 0)", "termination": "half a plane of Rh, with Y3Hf at 1.67 Å beneath it as cut"}, "method": {"name": "r²SCAN on a slab", "program": "dft", "known_error": "In our r²SCAN tests, work functions were 0.2 eV too low on average and up to 0.7 (37 faces of 16 crystals), and five elements' mean surface energies within 21% of measurement; compounds' are untested."}, "notes": ["The surface stress is rough: in our test on one face of a metal, it went from 0.8 to 1.9 N/m with the mesh and the thickness.", "The cut leaves half of one plane on each side, and a face that ends in a whole plane can have very different values.", "The cut breaks 26.0 Y–Rh (2.92 to 3.04 Å), 10.8 Rh–Rh (3.00 to 3.34 Å), 8.7 Hf–Rh (2.80 Å), 6.5 Y–Y (3.34 Å) and 2.2 Hf–Hf (3.34 Å) bonds per nm², for the two new faces together.", "The slab is bare and stoichiometric. A learned potential (PET-OMat) chose its cut and starting positions, from which r²SCAN relaxed it. A reconstruction may have been missed, and no other thickness was tried.", "The values leave out spin–orbit coupling."], "structure": {"cell": {"a": 3.339, "c": 13.823}, "sites": [["Y", "1a", 0, 0, 0], ["Y", "2g", 0, 0, 0.2532], ["Hf", "1b", 0, 0, 0.5], ["Rh", "2h", 0.5, 0.5, 0.1285], ["Rh", "2h", 0.5, 0.5, 0.3915]], "relaxed_in": "r²SCAN", "starting_structure": "a calculated one from the Alexandria database", "slab": {"atoms": 32, "thickness_A": 13.4, "surface_cell": {"a": 3.34, "b": 13.82, "gamma": 90.0}}}, "values": {"surface_energy_J_per_m2": 1.75, "work_function_eV": 3.74, "tensile_surface_stress_averaged_over_directions_N_per_m": -0.5, "outer_atoms_move_out_from_slab_middle_A": {"Rh": {"least": -0.55, "greatest": -0.32}}}, "ground_state": {"method": "r²SCAN", "program": "dft", "energy_above_hull_meV_per_atom": 6, "magnetic_order": "none"}, "notes_on_the_results": {"notes": ["Another cut of this face gives 2.03 J/m², as the mean of its two sides."]}, "run_times": {"this_property": ["The learned potential PET-OMat, first guess at the structure, which DFT may not use (8 atoms): 9 s on 4 vCPUs (AMD EPYC).", "The learned potential PET-OMat, screening and relaxations of candidate slabs, 3 runs (at most 112 atoms): from 22 s (1 face) to 3.8 min (15 faces) on 16 vCPUs (AMD EPYC), summing to 4.7 min.", "r²SCAN relaxation in a fixed cell, 5 runs (cell with vacuum): from 11 s (16 atoms, 64 k-points, 4 steps) to 34 s (32 atoms, 33 k-points, 4 steps) on 16 vCPUs (AMD EPYC), summing to 1.7 min.", "r²SCAN relaxation in a fixed cell (8 atoms, 121 k-points, cell with vacuum, 5 steps): 51 s on 4 vCPUs (Intel Xeon).", "r²SCAN single point, 6 runs: from 12 s (16 atoms, 144 k-points, cell with vacuum) to 87 s (40 atoms, 48 k-points, cell with vacuum) on 16 vCPUs, summing to 3.7 min.", "r²SCAN single point, 4 runs (8 atoms): from 58 s (1,445 k-points) to 3.1 min (1,344 k-points) on 4 vCPUs (Intel Xeon), summing to 7.1 min.", "Together these used 3.2 vCPU-hours.", "These runs were for 6 cuts of its faces together."]}}